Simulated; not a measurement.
{"formula": "ZrSiO4", "space_group": "I4_1/amd", "property": "the elastic constants, and the bulk, shear and Young's moduli", "method": {"name": "small strains, starting from the crystal as relaxed in BLYP", "program": "our DFT code", "run_in": "BLYP", "as_run": ["Our DFT code strained the relaxed crystal, in BLYP."], "in_general": "The cell is strained slightly along each independent direction, its atoms are relaxed, and the elastic constants are read from the stresses, in the ground state's own method and magnetic order. The moduli are Hill's means for a dense polycrystal at 0 K. They say how a perfect crystal gives at first, and nothing of when it yields or breaks. Our DFT code, VASP or ABINIT gives the forces and stresses, and our own scripts fit the constants to them. Outside our DFT code they also relax the atoms, and they correct VASP's stress for its cutoff."}, "notes": ["Our DFT code strained the relaxed crystal, in BLYP."], "values": {"bulk_modulus_in_GPa": 194, "shear_modulus_in_GPa": 95, "Young's_modulus_in_GPa": 245}, "structure": {"origin_choice": 2, "cell": {"a": 6.724, "c": 6.07}, "sites": [["Zr", "4a", 0, 0.75, 0.125], ["Si", "4b", 0, 0.25, 0.375], ["O", "16h", 0, 0.0669, 0.1956]], "relaxed_in": "BLYP", "starting_structure": "a measured one from the Crystallography Open Database"}, "notes_on_the_results": {"notes": ["Elastic constants in GPa (atoms relaxed under strains of about 1%, x along a and y in the plane of a and b): C₁₁ = 353, C₁₂ = 51.0, C₁₃ = 136, C₃₃ = 425, C₄₄ = 97.3, C₆₆ = 48.0.", "A polycrystal, by Hill's mean: bulk modulus 194 GPa, shear modulus 95.2 GPa, Young's modulus 245 GPa, Poisson's ratio 0.29."]}, "run_times": {"this_calculation": ["Our DFT code, BLYP relaxation in a fixed cell for the elastic constants, 4 runs (12 atoms, 5×5×5 k-mesh): from 14 s (4 steps) to 74 s (7 steps) on 4 vCPUs (Intel Xeon), summing to 3.0 min."]}}